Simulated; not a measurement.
{"formula": "NaAg2F4", "space_group": "I4_1/amd", "property": "magnetic ground state among collinear orders", "method": {"name": "r²SCAN", "program": "dft", "known_error": "On oxides and halides that come out as metals without a U in our tests, it told rightly whether a magnet has a net moment or is an antiferromagnet in 25 of 44, and gave moments to 32 of 38 that have no magnetic order. Its competing phases and elements may have used any of our builds. Put on one zero, their energies agreed within 0.13 meV per atom in nine of ten, but about one magnetic run in fifty ended in another state."}, "notes": ["The moments are spins alone, and a site's is that within a sphere whose radius is about 0.4 of its atom's shortest bond.", "Without a U, r²SCAN can turn an insulating oxide or halide with moments into a metal.", "r²SCAN can give a metal moments that are too large, or that the real one lacks, and can choose the wrong order."], "caution": "Some of these results are doubtful; see the notes after them.", "structure": {"origin_choice": 2, "cell": {"a": 6.95, "c": 8.411}, "sites": [["Na", "4a", 0, 0.75, 0.125], ["Ag", "8d", 0, 0, 0.5], ["F", "16h", 0, 0.0595, 0.1964]], "relaxed_in": "r²SCAN", "starting_structure": "a calculated one from the Alexandria database"}, "values": {"magnetic_order": "ferromagnetic", "kind_of_order_is_decided_in_this_method": false, "net_moment_μB_per_formula_unit": 1.0, "magnetisation_T": 0.11, "site_moments_μB": {"Ag": 0.31, "F": 0.1}, "spin_polarisation_at_fermi_level_percent": -100, "whole_band_gap_of_the_insulating_spin_eV": 2.61, "list_of_orders": [{"order": "parallel spins", "energy_meV_per_magnetic_atom": 0}, {"order": "spins opposed in all of the Ag–Ag pairs at 3.23 Å", "energy_meV_per_magnetic_atom": 0.8}, {"order": "spins opposed in half of the Ag–Ag pairs at 3.23 Å", "energy_meV_per_magnetic_atom": 1.4}, {"order": "spins opposed in 3/4 of the Ag–Ag pairs at 3.23 Å", "energy_meV_per_magnetic_atom": 5.0}]}, "ground_state": {"method": "r²SCAN", "program": "dft", "energy_above_hull_meV_per_atom": 54}, "notes_on_the_results": {"notes": ["By their coarse meshes of k-points, the list's energies can be several meV off.", "The polarisation is averaged over about 0.1 eV, and is negative since it favours the minority spin.", "Another structure of this formula, one built by analogy in space group P2_1/m, lies 38 meV per atom below the crystal.", "The magnetic order is undecided, since the lowest states are too close to rank with confidence. One of them has opposed spins and no net moment, and the values are for another.", "This is the lowest state found from 14 collinear starts. The list's distances and energies, per Ag, are from rougher runs with fewer k-points, on the structure relaxed from parallel spins. With the full k-points, and relaxed only where that promised a gain, the best other state lies 1.9 meV per Ag higher. The list leaves out further states, from +5.6 up.", "It is a half-metal, with its gap in the majority spin."]}}